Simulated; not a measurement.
{"material": "ZrO2 with Mg on 3.12% of the cation sites and compensating vacancies on 1.56% of the O sites, stress-free", "series": ["Fluorite oxides with 1 Mg on cation sites and 1 anion vacancy, in a cell of 32 formula units, stress-free: the host changes", "ZrO2 with 1 X on cation sites and 1 anion vacancy, in a cell of 32 formula units, stress-free: the element X changes", "ZrO2 with n Mg on cation sites and n anion vacancies, in a cell of 32 formula units, stress-free: the number n changes"], "method": "Plane-wave PAW DFT in our DFT code, with static nuclei, in a neutral periodic cell of 32 formula units, Zr31MgO63. Structures were searched with the learned potential PET-MAD, which also proposed the steps, and relaxed on r²SCAN+rVV10's forces at the k-point (¼, ¼, ¼). Values in r²SCAN, PBEsol and LDA are each relaxed again in that functional, on its own lattice, and HSE06's are single points on the r²SCAN+rVV10 structures. Energies, gaps and charges are taken on four k-points that include Γ, after a search for lower electronic states, which also tries spin in the main method, and in the others if the gap is narrow. A gap is between the last filled and the first empty level there, a defect's included. The smooth cutoff is centred at 570 eV, or 510 eV in HSE06. The cell's edges are free and its angles held. The polar phase's long axis is a, its polar and spacer layers alternate along b, and its polar axis is c. Space groups are those of the pure oxides. The starting state was tested for a plateau by relaxing its atoms further, towards 0.001 eV/Å, and then its cell if they moved, and any fall of over 0.5 meV per formula unit was kept. The reversed states and any minimum on a route weren't tested so. The cations are in one fixed quasi-random arrangement. Coordinations are Hoppe's effective ones, with their weighted bond lengths. The dopants' and vacancies' sites aren't searched again in the reversed state, so it can differ in energy. Uniform reversal is a climbing elastic band on which the rows of anions along c are held in step, as is the ions' net shift along a and b. The atoms are otherwise free. A barrier is its top over the starting state. That top wasn't tested for a second unstable direction, so a lower way may lie beside it. The polarisation is half the charge that a reversal moves along c, by Berry phases. Those phases, and the images' and the reversed state's energies, are at (¼, ¼, ¼). The steepest slope is the field along c at which the band's own path would run downhill throughout. Nothing is relaxed in a field, so it only estimates the intrinsic coercive field. Real films switch by nuclei and moving walls, at lower fields. The free path holds no atoms, and its barrier depends on the cell's size. It was searched with PET-MAD, on which its way between the saddles rests. The other methods have only the saddle that is highest in the main one.", "known_errors": ["The checks against measurements give mean differences, for r²SCAN+rVV10 unless another method is named. Our marks were set beforehand. A value's is in brackets, and changes between compositions or stresses have to be within 50% of their size, with 80% going the right way.", "The polarisation by the tetragonal route, against spontaneous ones inferred from Y-doped HfO2 films: 12% off on 3 values (mark 20%). This met our marks.", "That polarisation, against √3 times the remanent one of (111) HfO2 films with Ce, Y or Zr: 2.1 times as large on 5 values (mark 20%); the changes are 46% off; 2 of 2 go the right way. This missed our marks. A remanent value counts only the part of a film that is polar and switches.", "The steepest slope of a uniform reversal's energy against its polarisation, on the route where it's least, against the coercive fields along c of (111) HfO2 films with Ce, Y or Zr: 7.7 times as large on 5 values (mark 50%). This missed our marks. Films switch by nuclei and moving walls.", "Barriers have no measured values. Other dopants weren't checked, nor the effects of vacancies or strain.", "VASP's r²SCAN+rVV10 differs by 4% on 22 barriers (of 74 meV per formula unit on average).", "In undoped crystals, on 24 barriers (of 106 meV per formula unit on average), the differences from the RPA are 5% for r²SCAN+rVV10, 7% for r²SCAN, 5% for PBEsol, 9% for LDA and 12% for HSE06.", "The free path is searched twice, the second time harder, and the lower sound one is kept. ", "Our DFT code warns that the Berry phases' mesh is coarse, but 2×2×4 k-points changed 15 polarisations by 0.3% at most.", "Another quasi-random arrangement of the dopants changed 48 uniform barriers by 11% on average, and 37 meV per formula unit at most."], "starting_state": {"r²SCAN+rVV10": {"a_b_c_A": [5.261, 5.059, 5.094], "volume_per_cation_site_A3": 33.89, "by_element": {"Mg": {"coordination": 5.5, "bond_A": 2.106, "bader_charge_e": 1.77}, "Zr": {"coordination": 6.7, "bond_A": 2.143, "bader_charge_e": 2.69}, "O": {"coordination": 3.4, "bond_A": 2.141, "bader_charge_e": -1.35}}, "mean_anion_shifts_from_fluorite_A": {"tetragonal_along_a": 0.347, "polar_along_c": 0.273, "antipolar_along_c": 0.269}}, "gap_eV": {"r²SCAN+rVV10": 4.0, "HSE06": 5.14}}, "uniform_reversal": {"by the tetragonal structure": {"motion": "The threefold oxygens go back through their fluorite sites, and the same layers end polar.", "barrier_meV_per_formula_unit": {"r²SCAN+rVV10": 30.8, "r²SCAN": 30.9, "PBEsol": 30.1, "HSE06": 30.5}, "polarisation_uC_per_cm2": {"r²SCAN+rVV10": 49.3, "r²SCAN": 47.4, "PBEsol": 50.0, "LDA": 51.7}, "steepest_slope_as_a_field_there_and_back_MV_per_cm": {"r²SCAN+rVV10": [8.7, 7.0], "r²SCAN": [8.6, 6.7], "PBEsol": [8.6, 7.1], "LDA": [8.1, 7.4]}, "reversed_state's_energy_meV_per_formula_unit": {"r²SCAN+rVV10": 8.0, "r²SCAN": 8.0, "PBEsol": 7.2, "LDA": 7.4}, "r²SCAN+rVV10": {"tetragonal_minimum": "yes", "anions'_mean_travel_against_the_cations_A": 0.538, "effective_charge_of_an_anion_over_that_travel_e": -1.97, "images": {"charge_switched_uC_per_cm2": [0.0, 6.7, 13.2, 19.7, 25.7, 37.0, 48.7, 61.6, 74.4, 79.1, 85.4, 91.9, 98.6], "energy_meV_per_formula_unit": [0.0, 5.4, 16.9, 26.7, 29.8, 22.3, 15.4, 23.1, 30.7, 29.2, 22.4, 12.8, 8.0], "largest_force_left_eV_per_A": 0.03}}, "top": {"r²SCAN+rVV10": {"a_b_c_A": [5.23, 5.085, 5.094], "volume_per_cation_site_A3": 33.87, "by_element": {"Mg": {"coordination": 5.5, "bond_A": 2.112, "bader_charge_e": 1.77}, "Zr": {"coordination": 6.4, "bond_A": 2.137, "bader_charge_e": 2.69}, "O": {"coordination": 3.3, "bond_A": 2.137, "bader_charge_e": -1.35}}, "mean_anion_shifts_from_fluorite_A": {"tetragonal_along_a": 0.294, "polar_along_c": -0.126, "antipolar_along_c": -0.104}}, "gap_eV": {"r²SCAN+rVV10": 4.31, "HSE06": 5.44}}}, "with the layers changing roles": {"motion": "The spacer layers turn polar as the polar ones turn into spacers. Halfway is the Pbcn structure, or the tetragonal one where the antipolar shift vanishes.", "barrier_meV_per_formula_unit": {"r²SCAN+rVV10": 41.2, "r²SCAN": 39.7, "PBEsol": 40.4, "HSE06": 39.6}, "polarisation_uC_per_cm2": {"r²SCAN+rVV10": 50.1, "r²SCAN": 47.7, "PBEsol": 50.3, "LDA": 52.1}, "steepest_slope_as_a_field_there_and_back_MV_per_cm": {"r²SCAN+rVV10": [8.7, 6.9], "r²SCAN": [8.7, 6.8], "PBEsol": [8.7, 6.9], "LDA": [9.2, 7.1]}, "reversed_state's_energy_meV_per_formula_unit": {"r²SCAN+rVV10": 19.1, "r²SCAN": 18.8, "PBEsol": 19.6, "LDA": 21.4}, "antipolar_shift_near_halfway_A": {"r²SCAN+rVV10": 0.0, "r²SCAN": 0.0, "PBEsol": 0.0, "LDA": 0.0}, "r²SCAN+rVV10": {"anions'_mean_travel_against_the_cations_A": 0.546, "effective_charge_of_an_anion_over_that_travel_e": -1.97, "images": {"charge_switched_uC_per_cm2": [0.0, 5.9, 11.7, 17.9, 24.6, 31.8, 40.0, 48.6, 59.8, 68.3, 76.7, 82.2, 88.1, 94.1, 100.1], "energy_meV_per_formula_unit": [0.0, 4.2, 14.1, 24.7, 30.7, 29.0, 21.8, 17.6, 23.8, 35.2, 41.2, 38.7, 30.9, 22.7, 19.1], "largest_force_left_eV_per_A": 0.07}}, "top": {"r²SCAN+rVV10": {"a_b_c_A": [5.237, 5.093, 5.094], "volume_per_cation_site_A3": 33.97, "by_element": {"Mg": {"coordination": 4.9, "bond_A": 2.082, "bader_charge_e": 1.77}, "Zr": {"coordination": 6.3, "bond_A": 2.134, "bader_charge_e": 2.69}, "O": {"coordination": 3.2, "bond_A": 2.135, "bader_charge_e": -1.35}}, "mean_anion_shifts_from_fluorite_A": {"tetragonal_along_a": 0.305, "polar_along_c": -0.138, "antipolar_along_c": 0.114}}, "gap_eV": {"r²SCAN+rVV10": 4.24, "HSE06": 5.37}}}, "across the cation planes": {"motion": "The threefold oxygens go on through a plane of cations, by the Pbcm structure. That moves charge the opposite way to the other two routes.", "barrier_meV_per_formula_unit": {"r²SCAN+rVV10": 124.9, "r²SCAN": 135.9, "PBEsol": 129.3, "LDA": 126.6, "HSE06": 155.0}, "polarisation_uC_per_cm2": {"r²SCAN+rVV10": 65.6, "r²SCAN": 67.0, "PBEsol": 65.4, "LDA": 65.5}, "steepest_slope_as_a_field_there_and_back_MV_per_cm": {"r²SCAN+rVV10": [13.6, 13.6], "r²SCAN": [14.3, 14.4], "PBEsol": [14.2, 14.2], "LDA": [14.3, 14.3]}, "reversed_state's_energy_meV_per_formula_unit": {"r²SCAN+rVV10": 0.0, "r²SCAN": 0.0, "PBEsol": 0.0, "LDA": 0.0}, "r²SCAN+rVV10": {"anions'_mean_travel_against_the_cations_A": 0.707, "effective_charge_of_an_anion_over_that_travel_e": -1.99, "images": {"charge_switched_uC_per_cm2": [0.0, 8.4, 18.7, 32.0, 47.9, 65.6, 83.2, 99.1, 112.4, 122.7, 131.2], "energy_meV_per_formula_unit": [0.0, 7.6, 30.5, 68.0, 107.2, 124.7, 107.3, 68.2, 30.7, 7.7, 0.0], "largest_force_left_eV_per_A": 0.07}}, "top": {"r²SCAN+rVV10": {"a_b_c_A": [5.286, 5.01, 5.007], "volume_per_cation_site_A3": 33.15, "by_element": {"Mg": {"coordination": 5.0, "bond_A": 2.03, "bader_charge_e": 1.76}, "Zr": {"coordination": 6.1, "bond_A": 2.124, "bader_charge_e": 2.67}, "O": {"coordination": 3.1, "bond_A": 2.11, "bader_charge_e": -1.34}}, "mean_anion_shifts_from_fluorite_A": {"tetragonal_along_a": 0.354, "polar_along_c": 0.616, "antipolar_along_c": 0.616}}, "gap_eV": {"r²SCAN+rVV10": 3.79, "HSE06": 4.89}}}}, "easiest_uniform_route": {"r²SCAN+rVV10": "by the tetragonal structure", "r²SCAN": "by the tetragonal structure", "PBEsol": "by the tetragonal structure", "HSE06": "by the tetragonal structure"}, "lowest_free_path_found": {"search": "PET-MAD relaxed 14 paths, towards 3 reversed states. The one that was kept, by its r²SCAN+rVV10 top, began as the route by the tetragonal structure, taken as a moving front. It has 2 high summits in PET-MAD, of which r²SCAN+rVV10 refined 1.", "barrier_meV_per_formula_unit": {"r²SCAN+rVV10": 28.3, "r²SCAN": 29.0, "PBEsol": 27.7, "LDA": 22.6, "HSE06": 28.8}, "r²SCAN+rVV10": {"barrier_eV_per_cell": 0.91, "barrier_over_the_lowest_uniform_one": 0.92, "rows_of_oxygen_at_the_top": {"under a fifth of the way": 0, "on their way": 7, "over four fifths of the way": 1}}, "top": {"r²SCAN+rVV10": {"a_b_c_A": [5.225, 5.085, 5.093], "volume_per_cation_site_A3": 33.83, "by_element": {"Mg": {"coordination": 5.4, "bond_A": 2.109, "bader_charge_e": 1.77}, "Zr": {"coordination": 6.4, "bond_A": 2.14, "bader_charge_e": 2.69}, "O": {"coordination": 3.3, "bond_A": 2.14, "bader_charge_e": -1.35}}, "mean_anion_shifts_from_fluorite_A": {"tetragonal_along_a": 0.291, "polar_along_c": -0.119, "antipolar_along_c": -0.097}}, "gap_eV": {"r²SCAN+rVV10": 4.39, "HSE06": 5.52}}}, "changes": {"from": "ZrO2, stress-free", "the barrier to uniform reversal by the tetragonal structure, in meV per formula unit": {"r²SCAN+rVV10": -11.4, "r²SCAN": -9.9, "PBEsol": -11.4, "HSE06": -10.6, "methods_agree_on_the_sign": "yes"}, "the barrier to uniform reversal with the layers changing roles, in meV per formula unit": "Not compared, as the two cases' bands pass by different structures halfway.", "the barrier to uniform reversal across the cation planes, in meV per formula unit": {"r²SCAN+rVV10": -4.2, "r²SCAN": -6.5, "PBEsol": -5.5, "LDA": -4.1, "HSE06": -8.8, "methods_agree_on_the_sign": "yes"}, "the barrier on the lowest free path found, in meV per formula unit": {"r²SCAN+rVV10": -13.9, "r²SCAN": -11.8, "PBEsol": -13.9, "LDA": -15.7, "HSE06": -12.1, "methods_agree_on_the_sign": "yes", "note": "The two paths differ in kind, as only one has its rows in step at its top."}, "the polarisation that reverses by the tetragonal structure, in μC/cm²": {"r²SCAN+rVV10": -4.4, "r²SCAN": -4.3, "PBEsol": -4.5, "LDA": -4.7, "methods_agree_on_the_sign": "yes"}, "the polarisation that reverses across the cation planes, in μC/cm²": {"r²SCAN+rVV10": -0.9, "r²SCAN": -0.8, "PBEsol": -0.8, "LDA": -0.6, "methods_agree_on_the_sign": "yes"}}, "r²SCAN+rVV10_structure_at_the_top_by_the_tetragonal_structure": {"cell_A": [[10.461, 0.0, 0.0], [0.0, 10.169, 0.0], [0.0, 0.0, 10.188]], "fractional_positions": {"Mg": "0.9968 0.0183 0.0434", "Zr": "0.9910 0.0039 0.5288; 0.0052 0.2413 0.2752; 0.0103 0.2366 0.7837; 0.9908 0.5057 0.0283; 0.9953 0.4928 0.5162; 0.0088 0.7543 0.2700; 0.0200 0.7302 0.7598; 0.2536 0.0024 0.2714; 0.2580 0.0060 0.7831; 0.2401 0.2448 0.0277; 0.2382 0.2465 0.5294; 0.2515 0.5049 0.2764; 0.2635 0.5053 0.7823; 0.2372 0.7520 0.0269; 0.2468 0.7522 0.5235; 0.4941 0.0060 0.0276; 0.4883 0.0083 0.5263; 0.5023 0.2480 0.2752; 0.5076 0.2525 0.7763; 0.4903 0.5083 0.0321; 0.4898 0.5031 0.5233; 0.5062 0.7473 0.2799; 0.5152 0.7470 0.7772; 0.7565 0.0013 0.2686; 0.7447 0.0121 0.7655; 0.7458 0.2417 0.0239; 0.7427 0.2519 0.5193; 0.7544 0.5029 0.2760; 0.7622 0.5057 0.7752; 0.7414 0.7445 0.0331; 0.7504 0.7498 0.5253", "O": "0.1448 0.1265 0.1577; 0.1005 0.1169 0.4028; 0.1424 0.1110 0.6517; 0.1091 0.1115 0.9052; 0.0842 0.3652 0.1304; 0.1539 0.3671 0.3850; 0.0795 0.3508 0.6268; 0.1690 0.3535 0.8726; 0.1410 0.6201 0.1460; 0.1018 0.6194 0.3952; 0.1509 0.6157 0.6482; 0.1112 0.6076 0.8961; 0.0948 0.8685 0.1306; 0.1623 0.8616 0.3759; 0.0896 0.8544 0.6178; 0.1530 0.8550 0.8696; 0.3934 0.1349 0.1471; 0.3490 0.1335 0.3975; 0.3918 0.1390 0.6486; 0.3577 0.1384 0.8994; 0.3336 0.3937 0.1263; 0.4055 0.3898 0.3771; 0.3322 0.3938 0.6266; 0.4190 0.3985 0.8765; 0.3906 0.6379 0.1507; 0.3527 0.6325 0.3975; 0.4021 0.6380 0.6483; 0.3595 0.6413 0.8995; 0.3413 0.8925 0.1249; 0.4096 0.8876 0.3822; 0.3374 0.8943 0.6289; 0.4178 0.8944 0.8752; 0.6426 0.1148 0.1445; 0.5999 0.1182 0.3943; 0.6398 0.1267 0.6433; 0.6039 0.1178 0.8949; 0.5844 0.3581 0.1253; 0.6530 0.3656 0.3793; 0.5849 0.3685 0.6297; 0.6713 0.3564 0.8721; 0.6387 0.6163 0.1538; 0.6035 0.6214 0.4042; 0.6533 0.6280 0.6540; 0.6105 0.6162 0.9029; 0.5906 0.8618 0.1314; 0.6631 0.8619 0.3800; 0.5954 0.8749 0.6344; 0.6786 0.8624 0.8813; 0.8880 0.1424 0.1517; 0.8507 0.1258 0.4004; 0.8902 0.1323 0.6484; 0.8569 0.1152 0.8973; 0.8306 0.3977 0.1199; 0.9017 0.3806 0.3768; 0.8316 0.3922 0.6232; 0.9176 0.3910 0.8758; 0.8911 0.6354 0.1487; 0.8514 0.6282 0.3983; 0.9026 0.6237 0.6418; 0.8645 0.6529 0.8926; 0.8443 0.8899 0.1213; 0.9073 0.8823 0.3875; 0.8516 0.8771 0.6571"}}, "run_times": ["tighter r²SCAN+rVV10 relaxations of the phases in our DFT code, 4 runs (95 atoms): 39 to 92 s each on 8 vCPUs (AMD EPYC).", "one route's r²SCAN+rVV10 relaxations and elastic bands in our DFT code, with starts and steps from PET-MAD, 3 runs (95 atoms): 795 to 2,307 s each on 4 vCPUs (AMD EPYC).", "a search for paths with PET-MAD, and its r²SCAN+rVV10 saddles in our DFT code (95 atoms): 1,017 s on 8 vCPUs (AMD EPYC).", "a search for paths with PET-MAD, and its r²SCAN+rVV10 saddles in our DFT code (95 atoms): 1,446 s on 16 vCPUs (AMD EPYC).", "r²SCAN+rVV10 single points in our DFT code, with a search for lower electronic states and Bader charges (95 atoms): 1,101 s on 8 vCPUs (AMD EPYC).", "the phases, bands and saddle relaxed again in r²SCAN, in our DFT code, with steps from PET-MAD (95 atoms): 1,890 s on 4 vCPUs (AMD EPYC).", "tighter r²SCAN relaxations of the phases in our DFT code (95 atoms): 197 s on 8 vCPUs (AMD EPYC).", "r²SCAN single points in our DFT code, with a search for lower electronic states (95 atoms): 362 s on 8 vCPUs (AMD EPYC).", "the phases, bands and saddle relaxed again in PBEsol, in our DFT code, with steps from PET-MAD (95 atoms): 1,270 s on 4 vCPUs (AMD EPYC).", "tighter PBEsol relaxations of the phases in our DFT code (95 atoms): 143 s on 8 vCPUs (AMD EPYC).", "PBEsol single points in our DFT code, with a search for lower electronic states (95 atoms): 97 s on 8 vCPUs (AMD EPYC).", "the phases, bands and saddle relaxed again in LDA, in our DFT code, with steps from PET-MAD (95 atoms): 1,506 s on 4 vCPUs (AMD EPYC).", "tighter LDA relaxations of the phases in our DFT code (95 atoms): 112 s on 8 vCPUs (AMD EPYC).", "LDA single points in our DFT code, with a search for lower electronic states (95 atoms): 87 s on 8 vCPUs (AMD EPYC).", "HSE06 single points in our DFT code, with a search for lower electronic states (95 atoms): 72 s on one H200.", "r²SCAN+rVV10 single points in our DFT code, with a search for lower electronic states and Berry phases (95 atoms): 1,210 s on 8 vCPUs (AMD EPYC).", "r²SCAN single points in our DFT code, with a search for lower electronic states and Berry phases (95 atoms): 1,220 s on 8 vCPUs (AMD EPYC).", "PBEsol single points in our DFT code, with a search for lower electronic states and Berry phases (95 atoms): 374 s on 8 vCPUs (AMD EPYC).", "LDA single points in our DFT code, with a search for lower electronic states and Berry phases (95 atoms): 278 s on 8 vCPUs (AMD EPYC)."]}